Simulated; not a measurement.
{"material": "amorphous Zr₆₉Si₂₅Hf₆ oxide", "nominal_atomic_percent": {"Hf": 2.0, "O": 66.67, "Si": 8.33, "Zr": 23.0}, "how_its_cells_were_made": "The learned potential PET-MAD-S 1.6 cooled 6 melts of about 100 atoms (starting temperature 3900 to 4400 K) at 86 to 96 K/ps, with its pressure corrected to DFT's, to 45% of their starting temperature, and then to 300 K in a few ps. VASP, in r²SCAN+rVV10 without spin, then relaxed each glass's atoms and volume at 0 K. Springs kept the hot anions from pairing. So fast a quench leaves more disorder than a real glass has, and the composition may really crystallise or unmix.", "cell": "Number 5 of 6. One cell's values scatter about the glass's.", "atoms_in_the_cell": {"Hf": 2, "O": 68, "Si": 9, "Zr": 23}, "structure": {"method": "A learned potential's quench, last relaxed in r²SCAN+rVV10 by our DFT code.", "cubic_cell_side_angstrom": 10.832, "positions_angstrom": {"Hf": [[0.75, 1.02, 9.7], [1.15, 3.91, 4.41]], "O": [[0.14, 7.46, 4.73], [2.98, 6.75, 4.41], [0.02, 10.78, 0.45], [10.12, 7.6, 7.44], [5.89, 5.27, 8.76], [1.82, 6.04, 9.15], [4.83, 2.41, 9.4], [9.05, 4.3, 2.05], [1.91, 2.56, 3.04], [1.34, 0.64, 7.71], [6.01, 0.58, 1.36], [0.25, 2.58, 0.67], [6.62, 10.82, 6.64], [10.18, 5.05, 4.24], [10.64, 9.81, 6.15], [9.8, 10.62, 2.97], [10.69, 4.3, 9.13], [1.96, 2.62, 9.41], [3.36, 2.17, 0.65], [8.08, 6.35, 4.94], [9.21, 7.31, 2.42], [10.6, 3.07, 6.9], [4.4, 8.16, 8.82], [7.87, 9.5, 4.61], [7.83, 3.69, 4.46], [0.59, 8.19, 10.33], [4.38, 5.63, 2.57], [1.63, 8.73, 7.61], [4.85, 8.53, 3.9], [4.15, 9.29, 6.36], [3.53, 6.36, 7.07], [4.94, 10.69, 8.67], [8.98, 0.94, 5.97], [0.91, 0.59, 4.41], [2.35, 10.51, 9.9], [5.3, 3.02, 5.96], [10.3, 9.98, 8.79], [7.23, 2.86, 7.41], [0.34, 5.88, 0.62], [4.48, 2.44, 2.98], [6.56, 7.82, 6.55], [3.89, 9.44, 1.35], [1.0, 5.43, 6.23], [10.27, 2.68, 3.77], [3.39, 4.16, 8.42], [0.94, 8.42, 2.41], [2.28, 9.12, 4.78], [1.93, 2.71, 5.86], [3.83, 1.08, 6.79], [2.67, 7.25, 0.52], [3.64, 4.5, 0.02], [7.12, 0.91, 4.07], [1.99, 0.14, 2.03], [3.34, 4.22, 4.44], [6.64, 7.76, 2.27], [8.34, 4.0, 9.98], [8.36, 1.24, 1.13], [7.15, 1.13, 9.77], [7.62, 9.27, 9.09], [6.38, 3.2, 0.71], [4.02, 0.18, 4.11], [8.57, 4.96, 7.08], [9.71, 1.52, 9.17], [5.29, 6.62, 0.11], [1.56, 5.05, 2.75], [5.52, 5.77, 4.94], [7.98, 6.46, 0.27], [8.23, 9.23, 0.92]], "Si": [[3.48, 3.14, 9.88], [6.87, 1.7, 0.45], [4.1, 5.63, 4.2], [9.15, 3.88, 3.59], [8.03, 7.64, 1.36], [1.32, 6.78, 10.49], [10.83, 9.04, 7.6], [3.86, 9.51, 4.77], [7.68, 0.16, 5.42]], "Zr": [[7.83, 10.67, 2.55], [4.0, 0.71, 1.95], [0.19, 6.6, 2.76], [0.16, 1.18, 6.15], [5.6, 1.62, 7.77], [10.03, 4.2, 0.24], [6.0, 9.06, 7.98], [3.78, 2.15, 5.03], [6.72, 7.74, 4.66], [9.73, 6.24, 6.06], [1.79, 9.36, 0.68], [4.58, 7.57, 1.64], [9.02, 3.19, 8.2], [0.35, 9.49, 4.14], [3.28, 3.81, 2.02], [2.17, 7.26, 6.15], [4.06, 6.17, 9.06], [1.46, 4.19, 7.9], [6.62, 5.01, 10.55], [6.85, 4.43, 6.0], [3.1, 10.31, 7.95], [8.74, 10.52, 10.05], [0.34, 1.28, 2.27]]}}, "density": {"method": "The volume that VASP's r²SCAN+rVV10 gave after the learned potential's quench.", "known_error": "It was 4% from the measured density (root mean square) in 45 oxide glasses and dense films.", "g_per_cm3": 4.96}, "thermal_conductivity": {"method": "Calculated by the harmonic theory of Allen and Feldman, in r²SCAN+rVV10 without spin, by our plane-wave PAW DFT code. That relaxed the cell's atoms again at its volume, to 0.003 eV/Å, and found its force constants by perturbation theory, at 500 eV and Γ. They were interpolated to 4×4×4 wavevectors, with the long-ranged forces of the Born charges. A mode's diffusivity sums its couplings to the others by the heat flux, and we gave that sum's delta function a Gaussian's standard deviation of 1.2 meV, which is four spacings of the lower half of the modes. The modes have Bose–Einstein statistics, and the structure is frozen at every temperature. Anharmonicity, the long free paths of sound waves, any electrons' heat and a film's interfaces are left out.", "known_error": "It usually reads low, and it failed its check on films. For about 55 bulk oxide glasses at room temperature, it gave a median 0.8 of the measured value, and 0.65 to 1.1 for eight in ten. About a quarter of those were measured as diffusivities, which we multiplied by our own heat capacities. For 19 oxide and nitride films the median was 0.8 too, but that range was 0.5 to 1.6, and it predicted the changes between one laboratory's films no better than assuming none. In–Zn and In–Ga–Zn oxides read 0.45 to 0.75, and no oxide of Hf or Zr could be checked. Other temperatures are nearly unchecked, and the cold values can be much lower still, as Si₃N₄'s was at 100 K.", "at_300_k_w_per_m_k": 0.899, "along_x_y_and_z_at_300_k_w_per_m_k": [0.907, 0.941, 0.849], "by_temperature_w_per_m_k": {"100 K": 0.438, "150 K": 0.615, "200 K": 0.742, "250 K": 0.833, "300 K": 0.899, "400 K": 0.985, "500 K": 1.03, "600 K": 1.07}}, "dielectric_response": {"method": "Perturbation theory in r²SCAN+rVV10 by our DFT code, on a shifted 2×2×2 mesh, with the ions' part from the harmonic modes at Γ. One soft mode can dominate that part in a cell.", "known_error": "These weren't themselves checked against measurements. In 356 oxide cells both constants were a median 2% above those of a method in VASP, whose static constant erred by about 25% against measured oxides. That one was 1.6 to 1.8 times too high for five of nine films with much La or Zr, and only 0.4 to 0.6 of the four highest measured constants, those of Nb₂O₅, SrTa₂O₆, LaLuO₃ and a bismuth borate.", "electronic_dielectric_constant": 4.04, "static_dielectric_constant": 16.9, "mean_born_charges_e": {"Hf": 4.68, "O": -2.34, "Si": 3.62, "Zr": 5.09}}, "run_times": ["r²SCAN+rVV10 relaxation, perturbation theory with a field and Allen–Feldman sums in our DFT code (102 atoms): 516 s on 16 vCPUs (AMD EPYC)."]}